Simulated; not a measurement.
{"formula": "In3GaN4", "space_group": "Cm", "property": "large polarons", "method": {"name": "r²SCAN, by Fröhlich's model and Feynman's solution of it, from the band masses, the Born charges and the vibrations at Γ", "program": "dft", "known_error": "In our tests on six simple semiconductors and halides, the electrons' coupling lay within 20% of the value that follows from measurements in five (listed by Devreese, arXiv:cond-mat/0004497) and was half of it in CuCl (whose measured phonon we took from memory), and holes, edges of d or f bands and compounds of Pb, Bi or Po weren't tested."}, "notes": ["Spin–orbit coupling is left out. Where an edge is made of the levels of In, other than s levels, it can change that carrier's mass severalfold, and the other values change with the mass.", "Masses are in electron masses, at the polar phonons' energy from each band edge, and α is the Fröhlich coupling. The model leaves out short-range forces, which can trap a carrier whatever its α."], "caution": "Some of these results are doubtful; see the notes after them.", "structure": {"cell": {"a": 12.681, "b": 3.449, "c": 5.992, "beta": 117.93}, "sites": [["In", "2a", 0, 0, 0], ["In", "2a", 0.2441, 0, 0.9068], ["In", "2a", 0.4888, 0, 0.4893], ["Ga", "2a", 0.7457, 0, 0.4176], ["N", "2a", 0.1947, 0, 0.2137], ["N", "2a", 0.4337, 0, 0.0975], ["N", "2a", 0.6827, 0, 0.6624], ["N", "2a", 0.9213, 0, 0.5933]], "relaxed_in": "r²SCAN", "starting_structure": "an ordered model of a disordered alloy, made by putting other elements into a structure from the Materials Project or the Crystallography Open Database and relaxing it with the learned potential PET-OMat"}, "values": {"electron_frohlich_coupling": 0.151, "electron_polaron_binding_meV": 11, "electron_polaron_mass_m_e": 0.064, "hole_frohlich_coupling": 0.71, "hole_polaron_binding_meV": 53, "hole_polaron_mass_m_e": 1.3, "mean_longitudinal_polar_phonon_meV": 73}, "ground_state": {"method": "r²SCAN", "program": "dft", "energy_above_hull_meV_per_atom": 47, "magnetic_order": "none"}, "notes_on_the_results": {"notes": ["ε∞ is 8.22 and ε₀ is 13.5, and 1/ε∞ − 1/ε₀, as a mean over directions, is 0.0474. The longitudinal polar modes that screen most lie at about 75 meV.", "Electrons, at Γ: the conductivity mass is 0.063, and α uses ⟨√m⟩² = 0.055. Summed over the polar modes, α is 0.15, and with a mean phonon of 73 meV the length √(ħ/2mω) is 30.9 Å. The polaron is bound by 11.1 meV, and its mass is 0.064.", "Holes, at Γ: the conductivity mass is 1.2, and α uses ⟨√m⟩² = 1.2. Summed over the polar modes, α is 0.71, and with a mean phonon of 73 meV the length √(ħ/2mω) is 6.6 Å. The polaron is bound by 52.6 meV, and its mass is 1.3. With the band's anisotropy, the coupling adds to the polaron's mass, to first order, as α = 0.82 would in a round band. By direction and band, the masses run from about 0.066 to 2.2 or more, so one mass stands for them only roughly.", "Each band within 0.12 eV of an edge is calculated out to 0.4 Å⁻¹ from it, and interpolated smoothly between the calculated directions. The conductivity mass is from the carriers' mean squared speed in those bands, by Boltzmann's weights. Their kT is set to two fifths of the phonons' energy, so that a parabolic band's current would be carried at that energy.", "For the coupling and the range of masses, a band is taken as a parabola in each direction, which understates α and the polaron's mass where it flattens further out. Where it doesn't reach the phonons' energy, the parabola is fitted where it comes nearest to that, and is rough. In the coupling, a split-off band counts by its Boltzmann factor at 300 K, or is left out if it's over 0.04 eV away and flat in some direction. A polaron's mass is the conductivity mass times the factor that Feynman's whole solution gives for the ellipsoid that best fits its band.", "With so narrow a calculated gap, ε∞ and a light band's mass can be far off, and the polarons' values with them.", "The remaining notes are on the crystal's structure and ground state.", "Another structure of this formula, one from the Materials Project in space group P6_3mc, lies 26 meV per atom below the crystal.", "In r²SCAN, a gap as narrow as this crystal's is often half the real one, or less."]}, "run_times": {"this_property": ["r²SCAN DFPT Γ-point phonons, permittivity and Born charges with their ground state (8 atoms, 384 k-points, 384-point k-mesh for the density and further k-points of its own for the field's response): 63 s on 16 vCPUs (AMD EPYC).", "r²SCAN single point with band energies (8 atoms, 192 k-points, bands at 105 k-points): 27 s on 4 vCPUs (Intel Xeon).", "Together these used 19 vCPU-minutes."]}}